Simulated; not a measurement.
{"formula": "CaYMo2O6", "space_group": "Pm", "property": "altermagnetism and spin splitting", "method": {"name": "r²SCAN+U (U = 2.7 eV on Mo)", "program": "dft", "known_error": "Its classing of a given order agreed with a second analysis for all 137 antiferromagnets in our tests, so it is as sure as the calculated order and structure."}, "notes": ["These values belong to the calculated collinear order, which may well not be the real one, and another order would have others.", "The remaining notes are on the crystal's structure and ground state.", "The gap in r²SCAN+U may be too narrow, but a U on Mo or W can also open a gap in a crystal that is really a metal.", "r²SCAN+U can choose the wrong magnetic order, or give one to a crystal that really has none.", "With a U, an order of the d orbitals can distort a crystal far more than it really does."], "caution": "Some of these results are doubtful; see the notes after them.", "values": {"is_altermagnet": false, "largest_spin_moment_within_a_sphere_μB": 1.65, "best_other_order_less_best_altermagnet_meV_per_magnetic_atom": null}, "structure": {"cell": {"a": 5.418, "b": 7.955, "c": 5.687, "beta": 90.24}, "sites": [["Ca", "1a", 0, 0, 0], ["Ca", "1b", 0.4931, 0.5, 0.3889], ["Y", "1a", 0.4616, 0, 0.5109], ["Y", "1b", 0.9684, 0.5, 0.8826], ["Mo", "2c", 0.4854, 0.2487, 0.949], ["Mo", "2c", 0.9805, 0.2505, 0.4428], ["O", "1a", 0.5961, 0, 0.8878], ["O", "1a", 0.8537, 0, 0.3949], ["O", "1b", 0.0931, 0.5, 0.5018], ["O", "1b", 0.3596, 0.5, 0.9956], ["O", "2c", 0.1789, 0.1897, 0.7335], ["O", "2c", 0.2909, 0.1891, 0.2611], ["O", "2c", 0.6964, 0.3131, 0.649], ["O", "2c", 0.8063, 0.3132, 0.1453]], "relaxed_in": "r²SCAN+U (U = 2.7 eV on Mo)", "starting_structure": "a guess, made by putting other elements into another crystal's structure, and relaxing or resizing it with learned potentials"}, "ground_state": {"method": "r²SCAN+U", "program": "dft", "energy_above_hull_meV_per_atom": 9, "magnetic_order": "antiferromagnetic"}, "notes_on_the_results": {"notes": ["In the calculated order, spins are parallel out to 3.88 Å, and opposed in all of the Mo1–Mo2 pairs at 3.93 Å and in none at 3.94 Å. An element's sites are numbered as they come in the structure. The real crystal's pattern can be another.", "It isn't an altermagnet, since a translation takes one spin's atoms to the other's, which makes the two spins' bands the same at every k-point. Of the orders that were searched, the best altermagnet lies within 0.5 meV per Mo of it, which is too close to rank. That compares the best order of each sort on the structure and k-points of the search's rougher runs, and so leaves out what each gains by relaxing.", "The remaining notes are on the crystal's structure and ground state.", "The crystal's relaxation began in space group Pmn2_1 with 20 atoms in the primitive cell, and didn't keep that symmetry.", "Against the structure on which the magnetic orders were first compared, the lowest one's relaxation shifts atoms by up to 0.07 Å."]}}